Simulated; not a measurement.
{"formula": "La4N2Se3", "space_group": "C2/c", "property": "effective masses", "method": {"name": "r²SCAN+rVV10 without spin–orbit coupling or phonons, as the bare bands' conductivity masses, averaged over each edge's carriers at 300 K", "program": "The DFT code and BoltzTraP2 26.3.1", "known_error": "In our tests against HSE06 with spin–orbit coupling, r²SCAN's mean masses were 8% off for the electrons of 12 semiconductors and 13% off for the holes of nine, which were mostly too light."}, "notes": ["A carrier's mass is the harmonic mean over directions.", "The distance to the next band is the least at one k-point, among the states within 0.1 eV of the edge.", "Coordinates of k are in the reciprocal axes of the conventional cell.", "The remaining notes are on the crystal's structure and ground state.", "The gap in r²SCAN+rVV10 is typically 20 to 30% too narrow, by our tests."], "structure": {"cell": {"a": 13.347, "b": 10.342, "c": 6.57, "beta": 89.96}, "sites": [["La", "8f", 0.1255, 0.1816, 0.0295], ["La", "8f", 0.1647, 0.422, 0.5741], ["N", "8f", 0.2058, 0.3745, 0.9164], ["Se", "4e", 0, 0.4031, 0.25], ["Se", "8f", 0.1162, 0.1308, 0.5356]], "relaxed_in": "r²SCAN+rVV10", "starting_structure": "a calculated one from the Materials Project"}, "values": {"electron_mass_mₑ": 1.1, "electron_masses_by_direction_mₑ": {"at 44° from a": 0.75, "at 44° from the normal to the ab plane": 0.78, "along b": 4.9}, "electron_density_of_states_mass_mₑ": 2.1, "effective_density_of_conduction_states_at_300_K_per_cm3": 7.5e+19, "conduction_bottom_at": "near k = (0, 0.44, 0)", "distance_to_the_next_conduction_band_eV": 0.38, "hole_mass_mₑ": 1.7, "hole_masses_by_direction_mₑ": {"along b": 1.1, "along a": 1.9, "along c": 3.1}, "hole_density_of_states_mass_mₑ": 4.7, "effective_density_of_valence_states_at_300_K_per_cm3": 2.6e+20, "valence_top_at": "near k = (0.78, 0.31, −0.07)", "distance_to_the_next_valence_band_eV": 0.01}, "ground_state": {"method": "r²SCAN+rVV10", "program": "dft", "energy_above_hull_meV_per_atom": 0, "magnetic_order": "none"}, "run_times": {"this_property": ["r²SCAN+rVV10 single point with band energies, 6 runs (18 atoms, 24 k-points): from 14 s (bands at 37 k-points) to 52 s (bands at 320 k-points) on 16 vCPUs (AMD EPYC), summing to 3.5 min.", "r²SCAN+rVV10 single point with band energies (18 atoms, 24 k-points, bands at 2 k-points): 14 s on 4 vCPUs (AMD EPYC).", "BoltzTraP2, band interpolation and Boltzmann transport (18 atoms, 8 bands, 718 irreducible k-points): 26 s on 4 vCPUs (AMD EPYC).", "Together these used 59 vCPU-minutes."]}}